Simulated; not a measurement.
{"formula": "MoCoB", "space_group": "Pnma", "property": "dilute substitutional solute", "of": {"solute": "Ag"}, "method": {"name": "r²SCAN supercell, relaxed in a fixed cell and corrected for its strain", "program": "dft", "known_error": "In pure non-magnetic metals, plain r²SCAN missed 22 measured heats of solution by 0.13 eV on average and up to 0.5, 32 changes of volume by 0.6 Å³ and up to 3.8, with transition metals' the worst, and 18 bindings with a vacancy by 0.07 eV and up to 0.2, and all three heats at saturation were 0.3 to 0.7 eV too high; no compound was checked."}, "notes": ["One atom of Ag took the place of one of Mo or Co or B in a supercell of 72 atoms that repeats every 9.3 Å, and the atoms were relaxed in the fixed cell. Each of three unlike sites was calculated.", "The remaining notes are on the crystal's structure and ground state.", "r²SCAN puts the magnetic metals Cr, Fe and Co too low in energy beside many of their compounds, so one that has been made can seem unstable, most of all where that element is among its competing phases."], "values": {"replaces": "Mo", "heat_of_solution_from_its_element_eV": 2.94, "chemical_potential_of_the_replaced_atom_for_that_heat_from_its_element_eV": -0.58, "heat_of_solution_at_saturation_eV": 2.94, "change_of_volume_Å3_per_solute_atom": 2.7}, "structure": {"cell": {"a": 5.708, "b": 3.223, "c": 6.565}, "sites": [["Mo", "4c", 0.027, 0.25, 0.174], ["Co", "4c", 0.143, 0.25, 0.5577], ["B", "4c", 0.2732, 0.25, 0.8755]], "relaxed_in": "r²SCAN", "starting_structure": "a measured one from the Crystallography Open Database"}, "ground_state": {"method": "r²SCAN", "program": "dft", "energy_above_hull_meV_per_atom": 5, "magnetic_order": "none"}, "notes_on_the_results": {"notes": ["Its heat of solution on Mo is 2.94 eV, counted from fcc Ag (space group Fm-3m). That is for the growth of the host that favours the solute most, with a chemical potential, counted from the element at 0 K, of −0.58 eV for Mo, in equilibrium with elemental Co, solid Mo₂CoB₂ from the Materials Project and solid CoB from the Materials Project. The heat would be 3.28 eV on Co and 5.64 eV on B, in the growth that favours each. So those differences needn't be site preferences. The Ag prefers the site of Mo to that of Co by 0.34 eV where the host is grown poorest in Mo or Co, and the site of Co to that of Mo by 0.24 eV where it is poorest in B. None of the compounds of Ag that were calculated would form first in that growth, so the heat at saturation is the same. The higher the heat at saturation, the less dissolves.", "With the Ag on Mo, relaxing moves the nearest atoms: 5 B by 0.06 Å outwards on average; 6 Co by 0.01 Å inwards on average; 2 Mo by 0.03 Å outwards. The Ag stays on the site, and as nearest neighbours has 5 B at 2.42 to 2.49 Å, 6 Co at 2.59 to 2.63 Å and 2 Mo at 2.83 Å. By the cell's stress and the host's bulk modulus, each atom of Ag would swell the crystal by 2.7 Å³, or 27% of a mean atom's volume. The Ag itself has next to no moment. The cell has a net moment of 2.25 μB. The host's largest moments, up to 0.89 μB, are on 1 Co at 2.6 Å from the solute's site. The heat is that of this magnetic state, though a real metal may screen such moments, and the functional may overstate them.", "On Co the Ag would change the volume by +7.1 Å³, and has 4 B at 2.21 to 2.32 Å and 2 Co at 2.48 Å. On B it would change the volume by +14.5 Å³, and has 4 Co at 2.32 to 2.38 Å and 5 Mo at 2.50 to 2.55 Å.", "No site between the atoms was calculated. Each cell was relaxed again after the Ag had been pushed 0.3 Å off its place, so that no symmetry could hold it. That gained no more than 0.02 eV. A lower form may still have been missed. Zero-point motion and the entropy of vibrations are left out."]}, "run_times": {"this_property": ["Choice of a supercell: 2 s on 16 vCPUs (AMD EPYC).", "r²SCAN single point, 9 runs: from 48 s (12 atoms, 1,470 k-points) to 14 min (72 atoms, 245 k-points, spin-polarised) on 16 vCPUs (AMD EPYC), summing to 43 min.", "r²SCAN relaxation in a fixed cell, 10 runs (72 atoms, 24 k-points): from 58 s (4 steps) to 5.7 min (spin-polarised, 7 steps) on 16 vCPUs (AMD EPYC), summing to 19 min.", "Together these used 17 vCPU-hours.", "Its runs, timed or not, include those on the perfect crystal, but not any shared ones behind its elements' energies and its competing phases."]}}